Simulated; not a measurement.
{"formula": "Au3GaSi", "space_group": "Cmcm", "property": "Bader charges", "method": {"name": "r²SCAN, with Bader's analysis of the density", "program": "our DFT code", "known_error": "In our tests on over 100 crystals, our DFT code's and VASP's mean charges of an element differed by 0.01 e in the median, and by about 0.3 e at most, in perchlorates, where our DFT code's match a calculation with all the electrons."}, "notes": ["A Bader charge is not an oxidation state: in a salt it's usually smaller, and in an alloy it also counts how the atoms share the space.", "Our own script averages the atoms' charges, and gives any maximum of the density on a bond between two like atoms of a non-metal or metalloid to those atoms.", "Electrons between the atoms, as in an electride, count as an atom's unless the density has a maximum there.", "The values leave out spin–orbit coupling."], "structure": {"cell": {"a": 7.049, "b": 16.037, "c": 4.358}, "sites": [["Au", "4c", 0, 0.0509, 0.25], ["Au", "8g", 0.1926, 0.3225, 0.25], ["Ga", "4c", 0, 0.7204, 0.25], ["Si", "4c", 0, 0.8872, 0.25]], "relaxed_in": "r²SCAN", "starting_structure": "a calculated one from the Alexandria database"}, "values": {"mean_charges_e": {"Au": -0.62, "Ga": 0.71, "Si": 1.15}, "mean_basin_volumes_Å3": {"Au": 28.7, "Ga": 15.8, "Si": 12.3}}, "ground_state": {"method": "r²SCAN", "program": "our DFT code", "energy_above_hull_meV_per_atom": 123, "magnetic_order": "none"}, "notes_on_the_results": {"notes": ["The basins leave out 7% of the cell, where the density is under 0.001 electrons per bohr³."]}, "run_times": {"this_property": ["Our DFT code, r²SCAN single point with Bader charges (10 atoms, 384 k-points): 50 s on 4 vCPUs (Intel Xeon)."]}}